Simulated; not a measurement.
{"formula": "AgCu2TaSe4", "space_group": "P-42m", "property": "electronic permittivity and Born charges", "method": {"name": "HSE06 perturbation theory, with the ions held, on the structure from r²SCAN+rVV10", "program": "dft", "known_error": "In our tests of HSE06 on 19 crystals without moments, the electronic permittivity was typically 2% from the measured one, and at worst 35% too low."}, "notes": ["The indices and the reflectance, at normal incidence, hold well below the gap and above the vibrations, and the polarisability is by Clausius and Mossotti's relation. A single permittivity is a mean over directions, and the single index and the reflectance follow from the mean electronic permittivity. The principal indices are listed lowest first, and the birefringence is their spread.", "Tensors have x along a and y in the plane of a and b, and a Born tensor is that of the atom at its site's listed position, with a row for each direction of the field.", "The structure's stability wasn't tested in HSE06.", "The values leave out spin–orbit coupling.", "The remaining notes are on the crystal's structure and ground state.", "r²SCAN+rVV10 puts Cu's and Ag's filled d levels too high, so such a compound's gap is typically 0.6 to 1.1 eV too narrow, and can close."], "structure": {"cell": {"a": 5.651, "c": 6.056}, "sites": [["Ag", "1a", 0, 0, 0], ["Cu", "2f", 0.5, 0, 0.5], ["Ta", "1c", 0, 0, 0.5], ["Se", "4n", 0.2555, 0.2555, 0.2748]], "relaxed_in": "r²SCAN+rVV10", "starting_structure": "a calculated one, made by putting other elements into a structure from the Materials Project or the Crystallography Open Database and relaxing it with the learned potential PET-OMat"}, "values": {"electronic_permittivity": 5.71, "refractive_index": 2.39, "principal_refractive_indices": [2.327, 2.42, 2.42], "birefringence": 0.093, "reflectance_below_the_gap": 0.168, "electronic_polarisability_Å3_per_formula_unit": 28.2, "electronic_permittivity_tensor": [[5.86, 0, 0], [0, 5.86, 0], [0, 0, 5.42]], "born_charges_e": [{"site": "Ag", "mean": 0.52, "tensor": [[0.49, 0, 0], [0, 0.49, 0], [0, 0, 0.59]]}, {"site": "Cu", "mean": 0.27, "tensor": [[0.13, 0, 0], [0, 0.4, 0], [0, 0, 0.27]]}, {"site": "Ta", "mean": 1.91, "tensor": [[2.03, 0, 0], [0, 2.03, 0], [0, 0, 1.68]]}, {"site": "Se", "mean": -0.74, "tensor": [[-0.76, -0.47, 0.47], [-0.47, -0.76, 0.47], [0.41, 0.41, -0.7]]}]}, "ground_state": {"method": "r²SCAN+rVV10", "program": "dft", "energy_above_hull_meV_per_atom": 0, "magnetic_order": "none"}, "run_times": {"this_property": ["HSE06 single point (8 atoms, 36 k-points): 14 s on 16 vCPUs (AMD EPYC).", "HSE06 DFPT permittivity and Born charges with their ground state (8 atoms, 36 k-points, further k-points of its own for the field's response): 80 s on 16 vCPUs (AMD EPYC).", "Together these used 25 vCPU-minutes."]}}